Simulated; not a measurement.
{"formula": "Cs4PtP2", "space_group": "R-3m", "property": "orbital make-up of the electronic states", "method": {"name": "r²SCAN+rVV10, with Löwdin's projections of the states", "program": "our DFT code", "known_error": "In our tests on 61 crystals, our DFT code and VASP agreed within 0.05 eV on a centre and 1 point on a share nine times in ten, but another choice of orbitals often changes a share by 10 to 60% of itself, and typically moves a centre by 0.1 eV, or by 0.3 for an early metal's d and 0.7 for a metal's p."}, "notes": ["Our DFT code projects the states on free atoms' orbitals, made orthogonal by Löwdin's method, and our own script averages over energy, so counts and shares are approximate.", "A shell's centre is the mean energy of the middle 80% of its filled states, over all its element's atoms, and its marks are the means around their 10% and 90% points. Its count includes its share of the bonds, so a formally empty shell has one too.", "Energies are from the valence-band top, and states are counted down to −12 eV, or −17 for Cs 5p and P 3p. A shell may have gaps between its marks, so its centre is a mean and needn't be a level. Weight in a distant band can pull a mark far out, and the centre too.", "The shares of the highest filled and the lowest empty state are means over any states that are degenerate with them. Those within 0.3 eV can differ, since a flatter band nearby can outweigh that state.", "The rest of the states lies in shells that aren't named, such as most elements' outer s, or in no orbital, as between the atoms. Most metals' empty p shells aren't projected on, so their neighbours' counts and shares take in part of that weight.", "The empty d shell of Cs isn't projected on, so the other atoms' shares take in part of that weight.", "These states are calculated without spin–orbit coupling, which would split Cs 5p and Pt 5d.", "The remaining notes are on the crystal's structure and ground state.", "A non-collinear magnetic order, of which none was calculated, may be lower.", "Without a U, the gap in r²SCAN+rVV10 of a compound with moments on an open d shell can be several times too narrow.", "The magnetic orders were compared without spin–orbit coupling, which is strong on Pt, and can change which is lowest.", "r²SCAN+rVV10 can choose the wrong magnetic order, or give one to a crystal that really has none."], "caution": "The crystal's structure or ground state is in some doubt; see the notes after the results.", "values": {"filled_shells": {"Cs 5p": {"electrons_per_atom": 6.0, "centre_eV": -9.68, "lower_mark_eV": -10.2, "upper_mark_eV": -9.2}, "Pt 5d": {"electrons_per_atom": 9.0, "centre_eV": -2.62, "lower_mark_eV": -4.3, "upper_mark_eV": -1.6}, "P 3p": {"electrons_per_atom": 4.3, "centre_eV": -1.49, "lower_mark_eV": -3.9, "upper_mark_eV": -0.3}}, "shares_within_0.3_eV_of_the_valence_band_top_percent": {"P 3p": 62, "Pt 5d": 22, "the rest": 16}, "shares_within_0.3_eV_of_the_conduction_band_bottom_percent": {"P 3p": 55, "Pt 5d": 22, "the rest": 24}, "shares_of_the_highest_filled_state_percent": {"P 3p": 64, "Pt 5d": 22, "the rest": 13}, "shares_of_the_lowest_empty_state_percent": {"P 3p": 49, "Pt 5d": 21, "the rest": 30}}, "structure": {"cell": {"a": 6.036, "c": 27.31}, "sites": [["Cs", "6c", 0, 0, 0.2124], ["Cs", "6c", 0, 0, 0.3714], ["Pt", "3a", 0, 0, 0], ["P", "6c", 0, 0, 0.0822]], "relaxed_in": "r²SCAN+rVV10", "starting_structure": "a calculated one, made by putting other elements into a structure from the Materials Project or the Crystallography Open Database and relaxing it with the learned potential PET-OMat"}, "ground_state": {"method": "r²SCAN+rVV10", "program": "our DFT code", "energy_above_hull_meV_per_atom": 21, "magnetic_order": "antiferromagnetic"}, "notes_on_the_results": {"notes": ["The highest energy at which Cs 5p holds most of the states is −9.03 eV, and the next band begins 0.10 eV above that.", "The remaining notes are on the crystal's structure and ground state.", "In its magnetic order, a distortion strains the crystal by up to 0.2%, which is averaged out in the structure that is given."]}, "run_times": {"this_property": ["Our DFT code, r²SCAN+rVV10 single point with density of states (14 atoms, 60 k-points, 324-point k-mesh for the density of states, spin-polarised): 85 s on 16 vCPUs (Intel Xeon)."]}}